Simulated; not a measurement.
{"formula": "SrOsF6", "space_group": "P-1", "property": "a calculation that gave no result", "of": {"calculation": "magnetocrystalline anisotropy", "settings": {"functional": "r2SCAN", "self-consistent": false}}, "method": {"name": "magnetocrystalline anisotropy, for the crystal as relaxed in r²SCAN", "program": "dft"}, "notes": ["The remaining notes are on the crystal's structure and ground state.", "The magnetic orders were compared without spin–orbit coupling, which is strong on Os, and can change which is lowest.", "r²SCAN can choose the wrong magnetic order, or give one to a crystal that really has none."], "caution": "The crystal's structure or ground state is in some doubt; see the notes after the results.", "structure": {"cell": {"a": 4.629, "b": 4.658, "c": 4.949, "alpha": 96.63, "beta": 97.39, "gamma": 98.04}, "sites": [["Sr", "1a", 0, 0, 0], ["Os", "1h", 0.5, 0.5, 0.5], ["F", "2i", 0.1579, 0.2622, 0.5744], ["F", "2i", 0.2529, 0.5534, 0.16], ["F", "2i", 0.4449, 0.8445, 0.7488]], "relaxed_in": "r²SCAN", "starting_structure": "a calculated one, made by putting other elements into a structure from the Materials Project or the Crystallography Open Database and relaxing it with the learned potential PET-OMat"}, "ground_state": {"method": "r²SCAN", "program": "dft", "energy_above_hull_meV_per_atom": 0, "magnetic_order": "antiferromagnetic", "kind_of_order_is_decided_in_this_method": false}, "notes_on_the_results": {"notes": ["The anisotropy is not settled, since second variation couldn't be solved, and self-consistent runs alone aren't made for an order of so low a symmetry. The finest k-mesh has 80 points, with a smearing of 0.05 eV.", "The remaining notes are on the crystal's structure and ground state.", "The crystal's relaxation began in space group R-3 with 8 atoms in the primitive cell, and didn't keep that symmetry.", "The magnetic order is undecided, since the lowest states are too close to rank with confidence.", "The gap depends on the order: in r²SCAN and on the same k-points, another state, with a net moment of 2.0 μB per formula unit, has a gap that is 0.17 eV narrower.", "Without a U, the gap in r²SCAN of a compound with moments on an open d shell can be several times too narrow.", "By the formula's charges, its Os has four 5d electrons, and in an octahedron spin–orbit coupling usually leaves such an ion with no moment (J = 0). So the real crystal may well have no moments on Os, and no order of them. In our tests K₂OsBr₆ and Ba₂YIrO₆ kept their moments even with the coupling, though both are really non-magnetic (Warzanowski et al., doi:10.1103/PhysRevB.108.125120, 2023; and Hammerath et al., arXiv:1707.06027, 2017)."]}, "run_times": {"this_calculation": ["r²SCAN single point with force-theorem magnetic anisotropy, stopped by an error (16 atoms, 80 k-points, spin-polarised): 47 s on 16 vCPUs (Intel Xeon).", "r²SCAN single point (16 atoms, 80 k-points, spin-polarised): 24 s on 16 vCPUs (Intel Xeon).", "pymatgen, Ewald sums of magnetic dipoles: 1 s on 4 vCPUs (AMD EPYC).", "Together these used 19 vCPU-minutes."]}}